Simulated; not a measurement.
{"formula": "BiMnIn2S6", "space_group": "P2_1/m", "property": "phonon spectrum", "method": {"name": "harmonic phonons by finite displacements in r²SCAN+rVV10", "program": "The DFT code for the forces and phonopy 4.13 for the dynamical matrices, with our own scripts for the force constants, their interpolation and the sums", "known_error": "In our tests of r²SCAN on magnetic insulators, mostly with a U, the highest optical frequency at Γ, without any longitudinal shift, was typically 1% from the measured one and at worst 35% (17 crystals), and the entropy, which lacks the spins' part, up to 22% too low (4). Those tests had phonopy's usual interpolation, and not this one, which hasn't been tested against measurement. It's least sure for the softest sound waves, which it can make too stiff or too soft, and so for the displacements, above all in layers, chains or molecules."}, "notes": ["The force constants are from frozen waves at 8 distinct wavevectors, on a superlattice that is at least 7 Å across. One further wave was calculated apart, and the interpolation doesn't use it.", "Its magnetic state has less symmetry than its space group, as has any distortion that comes with it, which can split modes, and where it makes two kinds of one named point, the softer is listed.", "The LO–TO splitting is from Born charges and ε∞ found by perturbation theory with PBEsol+U, on the crystal as relaxed in PBEsol+U, with a U of 3.9 eV on Mn, so the longitudinal modes and the highest frequency are less sure than the rest.", "The optical frequencies at Γ are without the shift of the longitudinal modes.", "The sums over the modes are given whether or not the crystal survives to each temperature, and leave out anharmonicity, thermal expansion and the spins' part.", "An instability between the calculated wavevectors could be missed, as could a weak one to a uniform strain.", "The Debye temperature is that of a Debye spectrum with the same mean frequency, and can lie far from the usual one, which rests on the sound waves.", "Wavevectors q are in the reciprocal axes of the conventional cell.", "The vibrations are calculated without spin–orbit coupling, which can shift them with such heavy atoms.", "The remaining notes are on the crystal's structure and ground state.", "Without a U, the gap in r²SCAN+rVV10 of a compound with moments on an open d shell can be several times too narrow.", "r²SCAN+rVV10 can choose the wrong magnetic order, or give one to a crystal that really has none."], "caution": "Some of these results are doubtful; see the notes after them.", "structure": {"cell": {"a": 11.212, "b": 3.866, "c": 12.37, "beta": 115.11}, "sites": [["Bi", "2e", 0.0992, 0.25, 0.3932], ["Mn", "2e", 0.608, 0.25, 0.8933], ["In", "2e", 0.2274, 0.25, 0.7696], ["In", "2e", 0.4603, 0.25, 0.3618], ["S", "2e", -0.0011, 0.25, 0.7709], ["S", "2e", 0.2973, 0.25, 0.1325], ["S", "2e", 0.4299, 0.25, 0.7087], ["S", "2e", 0.6534, 0.25, 0.5748], ["S", "2e", 0.6568, 0.25, 0.0903], ["S", "2e", 0.8666, 0.25, 0.4]], "relaxed_in": "r²SCAN+rVV10", "starting_structure": "a calculated one from the Open Quantum Materials Database"}, "values": {"has_imaginary_modes": false, "highest_frequency_cm-1": 409, "optical_frequencies_at_gamma_cm-1": [35, 37, 38, 42, 43, 55, 56, 62, 64, 66, 70, 72, 86, 89, 94, 94, 108, 108, 115, 120, 127, 146, 173, 182, 185, 188, 196, 199, 202, 209, 210, 216, 218, 220, 224, 228, 233, 238, 249, 256, 260, 261, 267, 268, 272, 274, 278, 291, 293, 301, 301, 312, 312, 326, 331, 381, 393], "highest_longitudinal_frequency_at_gamma_cm-1": 398, "frequencies_at_zone_boundary_cm-1": {"q = (0, 0, 1/2)": [15, 26, 31, 33, 33, 34, 45, 50, 52, 53, 63, 64, 67, 69, 72, 75, 89, 92, 95, 104, 108, 116, 128, 131, 144, 180, 183, 186, 189, 193, 198, 200, 210, 216, 217, 220, 221, 224, 233, 238, 249, 254, 254, 260, 262, 264, 272, 276, 279, 280, 293, 295, 296, 308, 312, 312, 323, 334, 381, 409], "q = (1/2, 0, 0)": [19, 26, 28, 29, 35, 40, 44, 53, 53, 58, 59, 59, 59, 69, 72, 87, 90, 94, 99, 104, 110, 116, 117, 128, 147, 180, 185, 188, 193, 194, 195, 204, 208, 210, 218, 219, 221, 223, 237, 238, 242, 249, 261, 261, 263, 268, 274, 275, 280, 282, 290, 296, 302, 303, 312, 312, 325, 330, 383, 399], "q = (1/2, 0, 1/2)": [22, 25, 34, 35, 36, 43, 46, 48, 54, 57, 62, 64, 67, 69, 70, 77, 85, 89, 95, 101, 111, 116, 126, 135, 144, 173, 181, 183, 189, 194, 195, 208, 212, 213, 218, 218, 224, 227, 231, 236, 250, 254, 260, 261, 264, 270, 272, 273, 276, 281, 289, 297, 299, 309, 312, 312, 323, 335, 382, 394], "q = (1/2, 1/2, 1/2)": [50, 50, 58, 58, 61, 62, 65, 65, 69, 69, 80, 80, 86, 86, 94, 94, 111, 112, 122, 122, 126, 126, 149, 149, 172, 172, 180, 180, 193, 193, 210, 210, 218, 218, 234, 234, 240, 240, 247, 247, 257, 257, 268, 268, 273, 273, 283, 283, 288, 288, 302, 302, 313, 313, 318, 319, 351, 353, 379, 379], "q = (0, 1/2, 0)": [50, 50, 56, 56, 62, 62, 63, 63, 66, 66, 81, 81, 87, 87, 95, 95, 111, 112, 121, 121, 128, 128, 146, 146, 171, 171, 183, 183, 194, 194, 207, 207, 226, 226, 229, 229, 240, 240, 247, 247, 256, 256, 270, 270, 274, 275, 280, 281, 286, 286, 305, 305, 312, 312, 318, 319, 351, 353, 379, 379], "q = (0, 1/2, 1/2)": [50, 50, 55, 55, 62, 63, 64, 64, 67, 67, 78, 79, 86, 86, 98, 98, 112, 112, 121, 121, 123, 123, 148, 148, 174, 174, 184, 184, 193, 193, 208, 208, 224, 224, 230, 230, 240, 240, 247, 247, 254, 254, 270, 270, 274, 274, 281, 281, 289, 289, 302, 302, 313, 313, 318, 319, 351, 353, 379, 379], "q = (1/2, 1/2, 0)": [50, 50, 57, 57, 60, 61, 64, 64, 68, 68, 81, 82, 87, 87, 95, 95, 112, 112, 119, 120, 126, 127, 148, 148, 171, 171, 183, 184, 192, 192, 214, 214, 216, 216, 234, 234, 240, 240, 248, 248, 257, 257, 269, 269, 273, 273, 283, 283, 286, 286, 304, 304, 312, 312, 318, 319, 351, 353, 379, 379]}, "dispersion_cm-1": {"(ζ, 0, 0)": {"ζ = 0": [0, 0, 0, 35, 37, 38, 43, 43, 55, 56, 62, 65, 66, 70, 75, 86, 89, 94, 98, 108, 109, 115, 120, 127, 146, 181, 184, 185, 188, 196, 199, 202, 209, 210, 216, 218, 224, 227, 233, 238, 247, 250, 256, 260, 267, 268, 272, 274, 275, 278, 293, 295, 301, 301, 312, 312, 326, 331, 381, 395], "ζ = 1/4*": [12, 15, 28, 34, 34, 36, 42, 45, 54, 56, 61, 63, 67, 70, 72, 87, 89, 94, 98, 105, 112, 115, 118, 127, 146, 181, 185, 186, 190, 195, 198, 203, 207, 212, 217, 219, 223, 224, 236, 237, 245, 249, 258, 260, 265, 268, 273, 276, 277, 279, 292, 296, 301, 303, 312, 312, 326, 331, 382, 398], "ζ = 1/2": [19, 26, 28, 29, 35, 40, 44, 53, 53, 58, 59, 59, 59, 69, 72, 87, 90, 94, 99, 104, 110, 116, 117, 128, 147, 180, 185, 188, 193, 194, 195, 204, 208, 210, 218, 219, 221, 223, 237, 238, 242, 249, 261, 261, 263, 268, 274, 275, 280, 282, 290, 296, 302, 303, 312, 312, 325, 330, 383, 399]}, "(0, ζ, 0)": {"ζ = 0": [0, 0, 0, 35, 37, 41, 42, 43, 55, 56, 62, 64, 66, 70, 72, 86, 89, 94, 94, 108, 108, 115, 120, 146, 157, 173, 185, 188, 193, 196, 199, 202, 209, 210, 216, 220, 222, 228, 233, 238, 240, 254, 256, 260, 261, 267, 268, 272, 274, 278, 291, 293, 301, 301, 312, 323, 330, 331, 381, 393], "ζ = 1/4*": [38, 39, 40, 48, 57, 58, 60, 61, 69, 70, 72, 75, 79, 85, 93, 96, 105, 106, 107, 113, 117, 127, 132, 140, 170, 179, 188, 189, 192, 193, 209, 211, 218, 226, 227, 230, 234, 236, 238, 250, 253, 254, 261, 261, 268, 272, 273, 273, 279, 281, 286, 288, 298, 302, 320, 326, 333, 339, 378, 387], "ζ = 1/2": [50, 50, 56, 56, 62, 62, 63, 63, 66, 66, 81, 81, 87, 87, 95, 95, 111, 112, 121, 121, 128, 128, 146, 146, 171, 171, 183, 183, 194, 194, 207, 207, 226, 226, 229, 229, 240, 240, 247, 247, 256, 256, 270, 270, 274, 275, 280, 281, 286, 286, 305, 305, 312, 312, 318, 319, 351, 353, 379, 379]}, "(0, 0, ζ)": {"ζ = 0": [0, 0, 0, 35, 37, 38, 42, 43, 55, 56, 62, 65, 66, 70, 72, 86, 90, 94, 94, 108, 109, 115, 122, 127, 146, 182, 184, 185, 188, 196, 199, 206, 209, 210, 216, 218, 220, 224, 233, 238, 247, 250, 256, 260, 267, 268, 269, 272, 275, 278, 293, 293, 301, 302, 312, 312, 326, 331, 381, 398], "ζ = 1/4*": [11, 16, 26, 34, 34, 36, 42, 46, 54, 56, 60, 64, 64, 69, 73, 85, 90, 95, 97, 100, 108, 115, 127, 128, 144, 182, 183, 187, 189, 192, 198, 203, 210, 214, 216, 219, 220, 224, 233, 238, 249, 250, 255, 260, 265, 266, 272, 274, 276, 279, 293, 295, 297, 306, 312, 312, 324, 333, 381, 403], "ζ = 1/2": [15, 26, 31, 33, 33, 34, 45, 50, 52, 53, 63, 64, 67, 69, 72, 75, 89, 92, 95, 104, 108, 116, 128, 131, 144, 180, 183, 186, 189, 193, 198, 200, 210, 216, 217, 220, 221, 224, 233, 238, 249, 254, 254, 260, 262, 264, 272, 276, 279, 280, 293, 295, 296, 308, 312, 312, 323, 334, 381, 409]}}, "density_of_states": {"bin_width_cm-1": 25, "percent_of_modes": [1, 7, 13, 8, 8, 4, 2, 8, 7, 10, 11, 8, 7, 3, 0, 3, 0]}, "mean_frequency_cm-1": 188, "mean_frequency_by_element_cm-1": {"Bi": 76, "Mn": 194, "In": 116, "S": 229}, "debye_temperature_of_the_mean_frequency_K": 360, "widest_gap_cm-1": 24, "branch_groups": [{"branches": 58, "range_cm-1": [0, 353], "kinetic_energy_percent": {"S": 60, "In": 21, "Bi": 10}}, {"branches": 2, "range_cm-1": [377, 409], "kinetic_energy_percent": {"S": 65, "Mn": 34}}], "zero_point_energy_meV_per_atom": 34.9, "vibrational_free_energy_meV_per_atom": {"50 K": 34, "100 K": 30, "200 K": 10, "298 K": -19, "600 K": -152, "1000 K": -387}, "vibrational_entropy_J_per_K_mol_atoms": {"50 K": 4.7, "100 K": 12.0, "200 K": 24.4, "298 K": 33.2, "600 K": 49.9, "1000 K": 62.5}, "isochoric_heat_capacity_J_per_K_mol_atoms": {"50 K": 7.3, "100 K": 14.3, "200 K": 20.9, "298 K": 22.9, "600 K": 24.4, "1000 K": 24.8}, "isochoric_specific_heat_at_298_K_J_per_g_K": 0.335, "mean_on_site_force_constant_N_per_m": {"Bi": 109, "Mn": 170, "In": 121, "S": 111}, "rms_displacement_along_one_axis_at_298_K_Å": {"Bi": 0.118, "Mn": 0.135, "In": 0.109, "S": 0.113}, "rms_displacement_along_one_axis_at_0_K_Å": {"Bi": 0.038, "Mn": 0.053, "In": 0.041, "S": 0.054}, "rms_displacement_by_axis_at_298_K_Å": {"Bi": {"a": 0.111, "b": 0.107, "c": 0.135}, "Mn": {"a": 0.189, "b": 0.105, "c": 0.113}, "In": {"a": 0.12, "b": 0.098, "c": 0.111}, "S": {"a": 0.124, "b": 0.106, "c": 0.112}}}, "ground_state": {"method": "r²SCAN+rVV10", "program": "dft", "energy_above_hull_meV_per_atom": 84, "magnetic_order": "antiferromagnetic"}, "notes_on_the_results": {"notes": ["For the interpolation, each force constant, apart from the dipoles' part, which is summed by Ewald's method, is shared among its pair's periodic images, with weights that fall as the seventh power of their distance, and the shares are then adjusted to meet Born and Huang's conditions of rotational invariance and zero stress. That leaves the modes at the superlattice's own wavevectors as they were calculated.", "Calculated apart, the lowest mode is 35 cm⁻¹ at q = (0, 1/4, 1/4), where the interpolation gives 36.", "The zone's boundary is listed only where a wave doubles the cell. The softest mode there has 42% of its kinetic energy on Bi, 33% on In and 23% on S, and moves the atoms mostly along a.", "The displacements are rough, since they rest on long waves that slide layers, chains or molecules past one another.", "The forces are those of its calculated antiferromagnetic order at 0 K.", "The dispersion's lines are in the reciprocal axes of the conventional cell, and run from Γ up to the wave that doubles the primitive cell. A point with * is interpolated, which is least sure for the lowest branches, and can make a real mode imaginary, or an imaginary one real. At ζ = 0 the longitudinal modes have their shift for that direction. On a superlattice under 10 Å across, a low mode with * can be off by half or more, as one was in our test of HfVGe. The moments make some equivalent directions unlike. Each line is only one of those, and its indices don't say which.", "The remaining notes are on the crystal's structure and ground state.", "The crystal's relaxation moved far from the starting structure.", "The ground state's band edges weren't searched for again with spin–orbit coupling, so its gap with that may be too wide."]}, "run_times": {"this_property": ["r²SCAN+rVV10 single point, 272 runs (spin-polarised): from 2.0 min (40 atoms, 64 k-points) to 33 min (80 atoms, 32 k-points) on 16 vCPUs, summing to 43 h.", "r²SCAN+rVV10 single point, 30 runs (160 atoms, 18 k-points, spin-polarised): 7.6 to 26 min each on 32 vCPUs, summing to 9.6 h.", "PBEsol+U single point, 3 runs (40 atoms, spin-polarised): from 26 s (12 k-points) to 1.8 min (64 k-points) on 16 vCPUs (Intel Xeon), summing to 2.9 min.", "PBEsol+U search for the lowest filling of the orbitals (40 atoms, 4 k-points, spin-polarised, light settings): 97 s on 4 vCPUs (Intel Xeon).", "PBEsol+U relaxation, 2 runs (40 atoms, spin-polarised): 37 s (45 k-points, 2 steps) and 2.1 min (24 k-points, 14 steps) on 16 vCPUs.", "PBEsol+U single point with band energies, 3 runs (40 atoms, 45 k-points, spin-polarised): from 67 s (bands at 15 k-points) to 2.4 min (bands at 118 k-points) on 16 vCPUs, summing to 5.2 min.", "PBEsol+U DFPT permittivity and Born charges with their ground state (40 atoms, 45 k-points, further k-points of its own for the field's response, spin-polarised): 13 min on 16 vCPUs (Intel Xeon).", "phonopy, phonon spectrum and thermal properties from given force constants (20 atoms): 7 s on 4 vCPUs (AMD EPYC).", "phonopy, phonon spectrum and thermal properties from given force constants (20 atoms): 53 s on 1 vCPU (Intel Xeon).", "phonopy, phonon density of states from given force constants (20 atoms): 14 s on 1 vCPU (Intel Xeon).", "phonopy, phonon dispersion from given force constants (20 atoms): 1 s on 1 vCPU (Intel Xeon).", "Together these used 1005 vCPU-hours."]}}